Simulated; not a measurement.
{"formula": "PbMnPuO5", "space_group": "P-1", "property": "magnetic ground state among collinear orders", "method": {"name": "r²SCAN+U (U = 1.7 eV on Mn and 1 eV on Pu)", "program": "dft", "known_error": "On oxides and halides with a U in our tests, it told rightly whether a magnet has a net moment or is an antiferromagnet in 158 of 184, missed measured ordered moments by 0.3 μB on average, and gave an order to 10 of 11 that really have none."}, "notes": ["The moments are spins alone, and a site's is that within a sphere whose radius is about 0.4 of its atom's shortest bond.", "A label such as Pu2 counts that element's sites, in the structure's order.", "The values with spin–orbit coupling rest on a further run, with no atom moved and the spins started along c. All the others leave it out. A small change in an actinide's spin doesn't show that the coupling matters little.", "The moments on plutonium are the spins alone, without the orbital moment, which opposes the spin and is usually as large or larger. The real moments on plutonium, and their order, may be quite different, or they may vanish.", "In our tests on oxides, the gap in r²SCAN with a U missed measured ones by 0.5 eV on average, and was about as often too wide as too narrow."], "caution": "Some of these results are doubtful; see the notes after them.", "values": {"magnetic_order": "ferromagnetic", "kind_of_order_is_decided_in_this_method": true, "net_moment_μB_per_formula_unit": 7.0, "magnetisation_T": 0.65, "site_moments_μB": {"Mn": 3.84, "Pu2": 2.34, "Pu1": 2.43, "O1": -0.08, "O5": -0.15, "O3": -0.15, "O4": -0.04, "O2": -0.1}, "with_spin_orbit": {"sizes_of_spin_moments_μB": {"Mn": 3.85, "Pu": 2.21, "O": {"from": 0.03, "to": 0.14}}, "net_spin_moment_μB_per_formula_unit": 6.9}, "without_it_on_the_same_k_points": {"sizes_of_spin_moments_μB": {"Mn": 3.84, "Pu": 2.39, "O": {"from": 0.04, "to": 0.15}}, "net_spin_moment_μB_per_formula_unit": 7.0}, "list_of_orders_from_another_structure_or_filling": [{"order": "parallel spins", "energy_meV_per_magnetic_atom": 0}, {"order": "spins opposed in half of the Mn–Pu pairs at 3.62 Å, none at 3.76 Å and all of the Pu–Pu pairs at 4.06 Å", "energy_meV_per_magnetic_atom": 36}, {"order": "spins opposed in 1/4 of the Mn–Pu pairs at 3.62 Å, 1/4 at 3.76 Å and half of the Pu–Pu pairs at 4.06 Å", "energy_meV_per_magnetic_atom": 50}, {"order": "Mn opposed to Pu (spins opposed in all of the Mn–Pu pairs at 3.62 Å, all at 3.76 Å and none of the Pu–Pu pairs at 4.06 Å) (1.7 μB on Pu)", "energy_meV_per_magnetic_atom": 184}]}, "structure": {"cell": {"a": 5.984, "b": 6.27, "c": 7.935, "alpha": 100.75, "beta": 109.87, "gamma": 108.1}, "sites": [["Pb", "2i", 0.0709, 0.4433, 0.7542], ["Mn", "2i", 0.4045, 0.0334, 0.7123], ["Pu", "1a", 0, 0, 0], ["Pu", "1h", 0.5, 0.5, 0.5], ["O", "2i", 0.2025, 0.3559, 0.2215], ["O", "2i", 0.213, 0.8537, 0.1759], ["O", "2i", 0.261, 0.0907, 0.9002], ["O", "2i", 0.2659, 0.6958, 0.5494], ["O", "2i", 0.3053, 0.2501, 0.5755]], "relaxed_in": "r²SCAN+U (U = 1.7 eV on Mn and 1 eV on Pu)", "starting_structure": "a calculated one from the Alexandria database"}, "ground_state": {"method": "r²SCAN+U", "program": "dft", "energy_above_hull_meV_per_atom": 261}, "notes_on_the_results": {"notes": ["By their coarse meshes of k-points, the list's energies can be several meV off.", "The runs in the list of orders had another structure, spin state or filling of the orbitals than the ground state, so their energies don't measure the coupling of its spins.", "The crystal's relaxation began in space group C2/c with 16 atoms in the primitive cell, and didn't keep that symmetry.", "The pairs that O bridges at over 140° are Mn–O–Pu at 3.84 Å (153°).", "This is the lowest state found from ten collinear starts. The list's distances and energies, per Mn or Pu atom, are from rougher runs with fewer k-points, on the structure to which parallel spins first relaxed. With the two compared states relaxed and with the full k-points, the best other state of short period (spins opposed in 3/4 of the Mn–Pu pairs at 3.62 Å, 1/4 at 3.76 Å and half of Pu–Pu at 4.06 Å) lies 54 meV per Mn or Pu atom higher. An order that turns over less often, as with two layers up and two down, or unevenly, as with one spin in four, lies closer to parallel spins, at +36 meV per Mn or Pu atom in the rougher runs, but isn't counted as the best other state. The list leaves out further states, from +54 up.", "Parallel spins gain 60 meV per Mn or Pu atom by a distortion that changes the crystal's symmetry, to which an opposed order led, and the comparison allows for that. Much of that gain may come from another filling of the f orbitals, and not from the atoms' moves.", "The electrons with a U may settle in several states, and this is the lowest that a search found in this cell. The orbitals with a U have less symmetry than the starting structure, and the atoms were free to follow. An order of f orbitals can distort a crystal far more here than it really does."]}}